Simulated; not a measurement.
{"formula": "Mg2Ag3Zn3", "space_group": "Pmmm", "property": "Bader charges", "method": {"name": "r²SCAN, with Bader's analysis of the density", "program": "our DFT code", "known_error": "In our tests on over 100 crystals, our DFT code's and VASP's mean charges of an element differed by 0.01 e in the median, and by about 0.3 e at most, in perchlorates, where our DFT code's match a calculation with all the electrons."}, "notes": ["Sites are numbered by element in the order of the structure's list, and are given only where an element's atoms differ by 0.05 e or more.", "A Bader charge is not an oxidation state: in a salt it's usually smaller, and in an alloy it also counts how the atoms share the space.", "Our own script averages the atoms' charges, and gives any maximum of the density on a bond between two like atoms of a non-metal or metalloid to those atoms.", "Electrons between the atoms, as in an electride, count as an atom's unless the density has a maximum there."], "structure": {"cell": {"a": 4.163, "b": 4.215, "c": 7.47}, "sites": [["Mg", "2q", 0, 0, 0.2524], ["Ag", "1b", 0.5, 0, 0], ["Ag", "1d", 0.5, 0, 0.5], ["Ag", "1e", 0, 0.5, 0], ["Zn", "1g", 0, 0.5, 0.5], ["Zn", "2t", 0.5, 0.5, 0.2576]], "relaxed_in": "r²SCAN", "starting_structure": "a calculated one from the Alexandria database"}, "values": {"mean_charges_e": {"Mg": 1.58, "Ag": -0.79, "Zn": -0.26}, "charges_of_unlike_sites_e": {"Ag1": -0.73, "Ag2": -0.93, "Ag3": -0.72, "Zn1": -0.48, "Zn2": -0.15}, "mean_basin_volumes_Å3": {"Mg": 5.8, "Ag": 22.3, "Zn": 17.5}}, "ground_state": {"method": "r²SCAN", "program": "our DFT code", "energy_above_hull_meV_per_atom": 49, "magnetic_order": "none"}, "run_times": {"this_property": ["Our DFT code, r²SCAN single point with Bader charges (8 atoms, 648 k-points): 25 s on 4 vCPUs (AMD EPYC)."]}}